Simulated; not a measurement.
{"formula": "V2Ru3Ir", "space_group": "P2/m", "property": "Mössbauer parameters", "of": {"nucleus": "193Ir"}, "method": {"name": "r²SCAN", "program": "dft", "known_error": "These runs use's own PAW data, which differ from the ground state's."}, "notes": ["Spin–orbit coupling is left out, which can move the gradients at and beside Ir. In our tests it moved some heavy elements' by next to nothing, and Bi's in Bi₂Se₃ by over half."], "structure": {"cell": {"a": 4.524, "b": 2.807, "c": 6.47, "beta": 99.1}, "sites": [["V", "2m", 0.2257, 0, 0.321], ["Ru", "1b", 0, 0.5, 0], ["Ru", "2n", 0.2665, 0.5, 0.6476], ["Ir", "1d", 0.5, 0, 0]], "relaxed_in": "r²SCAN", "starting_structure": "a calculated one from the Alexandria database"}, "values": {"sites": {"Ir": {"isomer_shift_mm_per_s": 0.98, "quadrupole_splitting_mm_per_s": -1.74, "Vzz_1e21_V_per_m2": -11.3, "asymmetry": 0.12, "Vzz_axis": "at 48° to its shortest bond (to V)"}}}, "ground_state": {"method": "r²SCAN", "program": "dft", "energy_above_hull_meV_per_atom": 85, "magnetic_order": "none"}, "notes_on_the_results": {"notes": ["The parameters are for atoms at rest. Velocities are for the γ ray of 73 keV. The splitting has the sign of eQVzz, for the ground level's tabulated quadrupole moment Q of +751 mb (Stone, IAEA, INDC(NDS)-0833, 2021).", "By Löwdin's projections in the DFT code, Ir's d orbitals hold 7.86 electrons, and dxy + dx²−y² − (dxz + dyz)/2 − dz² is −0.03, with z along the axis of Vzz. These counts move charge from anions to cations, so they compare only between sites with like neighbours, and to about 0.03 electron. A positive imbalance makes Vzz more positive, but uneven p orbitals, which aren't counted, often outweigh it.", "The isomer shift is against Ir metal, from the density at the nucleus by a straight line that is fitted to the measured shifts of 7 sites. So few sites make the known error itself unsure, and five of them are complex ions, which we calculated in salts of our own choice."]}, "run_times": {"this_property": ["r²SCAN single point with electric field gradients (6 atoms, 4,896 k-points): 41 s on 16 vCPUs (Intel Xeon).", "r²SCAN single point with electric field gradients on a coarser k-mesh as a check (6 atoms, 2,288 k-points): 1.8 min on 4 vCPUs (Intel Xeon).", "r²SCAN single point (6 atoms, 1,092 k-points): 66 s on 4 vCPUs (Intel Xeon).", "Together these used 22 vCPU-minutes."]}}